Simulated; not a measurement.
{"formula": "CaO", "space_group": "Fm-3m", "property": "a U for most anions' p and metals' d shells, and the gap", "method": {"name": "ACBN0, starting from the crystal as relaxed in r²SCAN", "program": "Octopus 16.4; Quantum ESPRESSO 7.5", "run_in": "PBEsol+U by ACBN0", "as_run": ["Octopus calculated a U, less its J, for each shell below, from its own orbitals and occupations by ACBN0, self-consistently in PBEsol, without spin or spin–orbit coupling and with no atom moved."], "by_quantity": ["band gap: PBEsol with ACBN0's U's"], "in_general": "ACBN0 gives most anions' p shells and most metals' filled or filling d shells a U, from their Hartree–Fock energy, self-consistently in PBEsol without spin–orbit coupling. Its orbitals aren't orthogonalised, which can change gaps by 1 eV. A magnet starts from its ground state's order, and its orbitals' states aren't searched. On 67 crystals, four magnetic, our tests missed measured gaps by 0.5 eV on average, and by up to 2.4. Octopus calculates the U's and the bands, and Quantum ESPRESSO checks the gap with the same U's. Our own scripts read the gaps from them."}, "notes": ["Octopus calculated a U, less its J, for each shell below, from its own orbitals and occupations by ACBN0, self-consistently in PBEsol, without spin or spin–orbit coupling and with no atom moved.", "Hubbard U: O 2p 8.90 eV. No other shell gets one. A state counts towards a U by its share on that shell, so the U is smaller, often by half, where the shell's band mixes with another.", "The band edges were sought on the k-mesh, and at the ground state's own edges and nearest valleys."], "structure": {"cell": {"a": 4.795}, "sites": [["Ca", "4a", 0, 0, 0], ["O", "4b", 0.5, 0.5, 0.5]], "relaxed_in": "r²SCAN", "starting_structure": "a measured one from the Crystallography Open Database"}, "values": {"band_gap_by_ACBN0_in_eV": 6.09, "mean_U_of_the_most_electronegative_anion's_p_shell_by_ACBN0_in_eV": 8.9}, "notes_on_the_results": {"notes": ["Band gap: those U's give 6.09 eV (Quantum ESPRESSO, which checks it, gives 6.13 eV). It is indirect, and the least direct one is 6.66 eV. In plain PBEsol, on the same structure, the gap is 3.55 eV."]}, "run_times": {"this_calculation": ["Octopus, PBEsol ACBN0 self-consistent DFT+U ground state with a second run without U (2 atoms, 4×4×4 k-mesh, 20×20×20 real-space grid): 32 s on 16 vCPUs (AMD EPYC)."]}}